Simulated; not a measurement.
{"material": "amorphous Si₀.₈Hf₀.₂O₂ on InGaAs₂", "family": "amorphous insulators on silicon, germanium and other cubic channels", "design": {"channel": "InGaAs2", "host": "Si", "guest": "Hf", "share": 0.2, "nitrogen": 0}, "what": "one cell of amorphous Si₀.₈Hf₀.₂O₂", "formula": "Hf7O70Si28", "method": "Quenched from the melt with the learned potential PET-MAD, which also gave the vibrations, and relaxed with its cell in r²SCAN (our DFT code). The gap with vibrations is from one snapshot, so its difference from the gap at rest is noisy. A gap is at Γ. It passes over one filled level for every 20 anions, and up to as many empty ones that are spread over fewer than ten atoms. The optical permittivity is from r²SCAN in VASP.", "check_against_measurements": {"summary": "This method failed its check, against internal photoemission from one group on 12 channels and photoemission from seven groups on silicon. Between channels, a change in the insulator's conduction edge over the channel's valence edge was 0.68 eV off (root mean square), where 0.5 was allowed and predicting no change gives 0.70. A change of insulator was 0.69 eV off for electrons, against 0.64, and 0.87 for holes, against 0.92. Without silica, both were about twice as far off as predicting no change. Against internal photoemission, the conduction edges of insulators other than silica lay 0.5 eV too low on silicon, on average, and 0.5 eV too high on germanium. Barriers for holes were 0.7 eV too high on average, and Al₂O₃'s and HfO₂'s on silicon 0.9 to 2.3 eV too high. Nine of the alloy channels weren't compared, SiGe among them. The channel's gap, which the barrier for electrons subtracts, is unchecked, as are the density, the permittivity and the bonds.", "properties": {}}, "caveats": ["By our own rule, a cell is partly crystallised if its cations' strongest Bragg peak is over half a perfect crystal's. Glassy ones have 0.15 to 0.4 of it, and some lie between.", "The hybrid's gaps of these glasses can miss those of real films by about 2 eV either way. Silica's is 9.9 eV against a measured 8.9 (Afanas'ev and Stesmans, 2000)."], "quench_ps": 13.8, "partly_crystallised": false, "density_g_cm3": 3.326, "optical_permittivity_zz": 2.377, "gap_ev": {"r2scan": 5.745, "hse06": 6.846, "dielectric_dependent_pbe0": 9.33, "dielectric_dependent_pbe0_with_vibrations": 8.99}, "cations": {"Hf": {"anions_around": 5.0, "median_bond_angstrom": 1.976}, "Si": {"anions_around": 4.0, "median_bond_angstrom": 1.619}}, "largest_force_left_ev_angstrom": 0.03, "structure_from_learned_potential": {"lattice_angstrom": [[11.67, 0.0, 0.0], [0.0, 11.67, 0.0], [0.0, 0.0, 11.67]], "sites_fractional": [["Hf", 0.8837, 0.8124, 0.1305], ["O", 0.3497, 0.9106, 0.4691], ["O", 0.3861, 0.2507, 0.8525], ["Si", 0.5841, 0.1317, 0.3166], ["O", 0.4771, 0.0333, 0.0309], ["O", 0.2424, 0.253, 0.6697], ["O", 0.0383, 0.4794, 0.2581], ["O", 0.7079, 0.3226, 0.126], ["O", 0.2099, 0.888, 0.0606], ["O", 0.0665, 0.0592, 0.0206], ["O", 0.5997, 0.5168, 0.1562], ["O", 0.4947, 0.1748, 0.2159], ["O", 0.7668, 0.4871, 0.9915], ["O", 0.558, 0.9978, 0.3222], ["Si", 0.2477, 0.8926, 0.1931], ["Hf", 0.4483, 0.8746, 0.3397], ["Si", 0.493, 0.5879, 0.1003], ["O", 0.4631, 0.2879, 0.6396], ["Hf", 0.6464, 0.4047, 0.651], ["Si", 0.9944, 0.0359, 0.4459], ["O", 0.2813, 0.9441, 0.6823], ["Si", 0.9487, 0.0399, 0.6866], ["Si", 0.3917, 0.9447, 0.5968], ["O", 0.3502, 0.5467, 0.5812], ["O", 0.6339, 0.0814, 0.8491], ["O", 0.8559, 0.1005, 0.7709], ["O", 0.168, 0.2668, 0.9383], ["Si", 0.3125, 0.5648, 0.293], ["O", 0.1218, 0.7159, 0.5414], ["O", 0.1305, 0.9021, 0.8534], ["O", 0.498, 0.8591, 0.6281], ["O", 0.9739, 0.8974, 0.4473], ["Si", 0.5846, 0.7756, 0.5543], ["Si", 0.6359, 0.76, 0.9969], ["O", 0.3474, 0.8022, 0.2257], ["Si", 0.6037, 0.028, 0.9749], ["O", 0.561, 0.1963, 0.4398], ["O", 0.3235, 0.1823, 0.0623], ["O", 0.3753, 0.578, 0.1687], ["Si", 0.9174, 0.522, 0.6958], ["Hf", 0.0747, 0.7449, 0.3748], ["O", 0.8281, 0.9521, 0.2046], ["Hf", 0.1847, 0.2196, 0.513], ["Si", 0.1915, 0.9979, 0.7741], ["Si", 0.9502, 0.5552, 0.1867], ["Si", 0.8368, 0.0846, 0.2431], ["O", 0.1093, 0.3345, 0.4202], ["Si", 0.7592, 0.2149, 0.0572], ["O", 0.9472, 0.3469, 0.0073], ["O", 0.2053, 0.6459, 0.3246], ["Si", 0.3534, 0.3076, 0.7305], ["Si", 0.0996, 0.9289, 0.9864], ["Si", 0.3196, 0.565, 0.7154], ["Si", 0.4542, 0.1951, 0.5295], ["O", 0.9399, 0.0962, 0.333], ["O", 0.5543, 0.4425, 0.5118], ["O", 0.721, 0.1437, 0.2923], ["O", 0.9298, 0.905, 0.6839], ["O", 0.6971, 0.2526, 0.7079], ["O", 0.1364, 0.8778, 0.2742], ["O", 0.7589, 0.7342, 0.0554], ["O", 0.5796, 0.4859, 0.7776], ["O", 0.0372, 0.494, 0.6259], ["O", 0.968, 0.6912, 0.2232], ["O", 0.4218, 0.5795, 0.3805], ["O", 0.0848, 0.069, 0.715], ["O", 0.3263, 0.4375, 0.7667], ["O", 0.1189, 0.2784, 0.2007], ["Si", 0.7385, 0.1665, 0.8067], ["O", 0.7175, 0.7956, 0.5846], ["O", 0.6372, 0.895, 0.9702], ["O", 0.7988, 0.4838, 0.6408], ["O", 0.8202, 0.5087, 0.2078], ["O", 0.1265, 0.0728, 0.4579], ["O", 0.3402, 0.2202, 0.4557], ["O", 0.9883, 0.8508, 0.0129], ["O", 0.9254, 0.6861, 0.4412], ["O", 0.6802, 0.1008, 0.0655], ["O", 0.6146, 0.6891, 0.8789], ["O", 0.7733, 0.2387, 0.9221], ["O", 0.5366, 0.7213, 0.0874], ["O", 0.9525, 0.6647, 0.687], ["O", 0.5639, 0.7856, 0.4179], ["Si", 0.2848, 0.1943, 0.9291], ["Si", 0.0895, 0.6264, 0.6381], ["O", 0.4447, 0.0733, 0.5947], ["O", 0.3307, 0.0122, 0.2122], ["O", 0.4762, 0.5372, 0.9722], ["O", 0.8737, 0.1678, 0.1303], ["Si", 0.9035, 0.4699, 0.9637], ["O", 0.9703, 0.5611, 0.0477], ["Si", 0.4694, 0.5519, 0.5075], ["Si", 0.1323, 0.3817, 0.292], ["Si", 0.5221, 0.588, 0.8514], ["Hf", 0.8841, 0.7882, 0.5669], ["O", 0.263, 0.0736, 0.8647], ["O", 0.2605, 0.4352, 0.2907], ["O", 0.5481, 0.644, 0.5778], ["O", 0.9295, 0.0922, 0.5576], ["Hf", 0.0547, 0.2257, 0.0564], ["O", 0.9253, 0.4899, 0.8295], ["O", 0.4124, 0.6416, 0.7838], ["Si", 0.4085, 0.1007, 0.1336], ["Si", 0.7207, 0.4613, 0.1215], ["O", 0.1932, 0.6203, 0.7294]]}, "structure_after_r2scan": {"lattice_angstrom": [[11.238, 0.08, 0.072], [0.08, 11.953, -0.433], [0.072, -0.433, 11.744]], "sites_fractional": [["Hf", 0.9165, 0.8204, 0.135], ["O", 0.3542, 0.9154, 0.4481], ["O", 0.3846, 0.2635, 0.8477], ["Si", 0.5768, 0.1271, 0.3161], ["O", 0.4689, 0.0142, 0.0427], ["O", 0.2282, 0.2698, 0.6706], ["O", 0.0443, 0.483, 0.2594], ["O", 0.7064, 0.3273, 0.1375], ["O", 0.2128, 0.8867, 0.0407], ["O", 0.0674, 0.0565, 0.0084], ["O", 0.5987, 0.5223, 0.1592], ["O", 0.4789, 0.168, 0.2249], ["O", 0.7669, 0.479, 0.9945], ["O", 0.5577, 0.9941, 0.312], ["Si", 0.231, 0.9012, 0.1767], ["Hf", 0.4581, 0.8649, 0.3211], ["Si", 0.4963, 0.5993, 0.1081], ["O", 0.4575, 0.2937, 0.6399], ["Hf", 0.6469, 0.387, 0.6614], ["Si", 0.9911, 0.0343, 0.4513], ["O", 0.2729, 0.9443, 0.6595], ["Si", 0.9423, 0.0378, 0.69], ["Si", 0.3896, 0.9503, 0.579], ["O", 0.3567, 0.5447, 0.5882], ["O", 0.6216, 0.0673, 0.8612], ["O", 0.8449, 0.0931, 0.7793], ["O", 0.1654, 0.2603, 0.9332], ["Si", 0.3209, 0.561, 0.3027], ["O", 0.0984, 0.7197, 0.5511], ["O", 0.1375, 0.9048, 0.8353], ["O", 0.4978, 0.8671, 0.6104], ["O", 0.9845, 0.8974, 0.449], ["Si", 0.5867, 0.7756, 0.5405], ["Si", 0.6531, 0.762, 0.0148], ["O", 0.3323, 0.8171, 0.2149], ["Si", 0.6007, 0.018, 0.986], ["O", 0.5587, 0.1903, 0.4438], ["O", 0.3331, 0.185, 0.051], ["O", 0.3771, 0.5926, 0.1813], ["Si", 0.9223, 0.5118, 0.6998], ["Hf", 0.0743, 0.7487, 0.3704], ["O", 0.8353, 0.9579, 0.1959], ["Hf", 0.172, 0.2338, 0.5129], ["Si", 0.1927, 0.0017, 0.7631], ["Si", 0.9582, 0.5544, 0.1849], ["Si", 0.8393, 0.087, 0.2432], ["O", 0.1066, 0.3407, 0.4129], ["Si", 0.7511, 0.2134, 0.0683], ["O", 0.9442, 0.3359, 0.9979], ["O", 0.2183, 0.6504, 0.3453], ["Si", 0.344, 0.3203, 0.7336], ["Si", 0.101, 0.9275, 0.9681], ["Si", 0.3237, 0.572, 0.7218], ["Si", 0.4468, 0.1953, 0.5316], ["O", 0.9375, 0.0932, 0.3417], ["O", 0.5675, 0.4398, 0.525], ["O", 0.7172, 0.146, 0.2925], ["O", 0.934, 0.9048, 0.6831], ["O", 0.679, 0.2382, 0.7242], ["O", 0.1038, 0.873, 0.2399], ["O", 0.7796, 0.7391, 0.0725], ["O", 0.5871, 0.4877, 0.7835], ["O", 0.0497, 0.4937, 0.6274], ["O", 0.9854, 0.6872, 0.2168], ["O", 0.4352, 0.5606, 0.3862], ["O", 0.0793, 0.0748, 0.721], ["O", 0.322, 0.4505, 0.7731], ["O", 0.1212, 0.2795, 0.1931], ["Si", 0.7215, 0.1564, 0.8187], ["O", 0.7226, 0.7995, 0.5739], ["O", 0.6501, 0.8914, 0.9852], ["O", 0.8075, 0.4549, 0.6451], ["O", 0.8241, 0.5134, 0.209], ["O", 0.1239, 0.0815, 0.4663], ["O", 0.3324, 0.2226, 0.4569], ["O", 0.989, 0.8495, 0.9937], ["O", 0.9219, 0.6919, 0.4237], ["O", 0.6701, 0.1032, 0.0757], ["O", 0.6301, 0.6862, 0.8964], ["O", 0.757, 0.2313, 0.9345], ["O", 0.5481, 0.7287, 0.1064], ["O", 0.9401, 0.6539, 0.6909], ["O", 0.5666, 0.7752, 0.4042], ["Si", 0.2906, 0.1951, 0.9205], ["Si", 0.0871, 0.6286, 0.6427], ["O", 0.4356, 0.0789, 0.5913], ["O", 0.2941, 0.0274, 0.2005], ["O", 0.4739, 0.5527, 0.978], ["O", 0.8737, 0.1692, 0.1356], ["Si", 0.9083, 0.4587, 0.962], ["O", 0.9832, 0.5446, 0.0474], ["Si", 0.4807, 0.5465, 0.5137], ["Si", 0.1354, 0.3828, 0.2879], ["Si", 0.5304, 0.5931, 0.8608], ["Hf", 0.8943, 0.7816, 0.5692], ["O", 0.2779, 0.0756, 0.8479], ["O", 0.2674, 0.4356, 0.2869], ["O", 0.5536, 0.651, 0.5721], ["O", 0.9158, 0.0842, 0.5645], ["Hf", 0.0522, 0.2207, 0.0506], ["O", 0.9344, 0.4831, 0.8309], ["O", 0.4218, 0.6465, 0.7908], ["Si", 0.393, 0.0988, 0.1334], ["Si", 0.7223, 0.461, 0.125], ["O", 0.195, 0.6353, 0.7315]]}, "run_times": ["r²SCAN and HSE06 on the channel's crystal in our DFT code (8 atoms): 279 s on 16 vCPUs (AMD EPYC).", "melt, quench and vibrations of the glass with PET-MAD, 6 runs (105 atoms): 878 to 936 s each on 4 vCPUs (Intel Xeon).", "r²SCAN relaxation of the glass in our DFT code, 6 runs (105 atoms): 92 to 231 s each on 16 vCPUs (AMD EPYC, Intel Xeon).", "levels of the glass in our DFT code, once with HSE06 and twice with dielectric-dependent PBE0, 6 runs (105 atoms): 227 to 608 s each on 16 vCPUs (AMD EPYC, Intel Xeon).", "melt and quench of the insulator on the channel with PET-MAD, 10 runs (250 atoms): 634 to 1,808 s each on 16 vCPUs (AMD EPYC, Intel Xeon).", "r²SCAN relaxation of the stack in our DFT code, 10 runs (250 atoms): 285 to 564 s each on 16 vCPUs (AMD EPYC, Intel Xeon)."]}